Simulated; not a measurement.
{"formula": "Rb4Cu3HgF12", "space_group": "Im-3m", "property": "orbital make-up of the electronic states", "method": {"name": "r²SCAN+U (U = 3 eV on Cu), with Löwdin's projections of the states", "program": "our DFT code", "known_error": "In our tests on eleven compounds of Cr to Ni, VASP's U, which acts on other orbitals than our DFT code's, gave the d states 1 to 9 points more of the valence edge, in one made the lowest empty state another band's, and moved the d states' centre up by up to 0.4 eV and the anion's p down by up to 0.6 in the five where those were compared, while another choice of orbitals often changes a share by 10 to 60% of itself."}, "notes": ["Our DFT code projects the states on free atoms' orbitals, made orthogonal by Löwdin's method, and our own script averages over energy, so counts and shares are approximate.", "A shell's centre is the mean energy of the middle 80% of its filled states, over all its element's atoms, and its marks are the means around their 10% and 90% points. Its count includes its share of the bonds, so a formally empty shell has one too.", "What a shell has below the lowest energy that is counted, as in the 2s bands of N, O and F, is left out, so its count can be short.", "Energies are from the valence-band top, and states are counted down to −12 eV, or −17 for Rb 4p and Hg 5d. A shell may have gaps between its marks, so its centre is a mean and needn't be a level. Weight in a distant band can pull a mark far out, and the centre too.", "The U lowers the filled states of the shell that it acts on and raises the empty ones, so these figures depend on its size.", "The shares of the highest filled and the lowest empty state are means over any states that are degenerate with them. Those within 0.3 eV can differ, since a flatter band nearby can outweigh that state.", "The rest of the states lies in shells that aren't named, such as most elements' outer s, or in no orbital, as between the atoms. Most metals' empty p shells aren't projected on, so their neighbours' counts and shares take in part of that weight.", "These states are calculated without spin–orbit coupling, which would split Hg 5d and Rb 4p.", "The remaining notes are on the crystal's structure and ground state.", "In our tests on five chlorides and bromides, the gap in r²SCAN with a U was up to 1.5 eV too narrow. We have tested no fluoride, whose gap may be several eV too narrow.", "r²SCAN+U can choose the wrong magnetic order, or give one to a crystal that really has none."], "caution": "The crystal's structure or ground state is in some doubt; see the notes after the results.", "values": {"filled_shells": {"Rb 4p": {"electrons_per_atom": 6.0, "centre_eV": -8.96, "lower_mark_eV": -9.2, "upper_mark_eV": -8.4}, "Cu 3d": {"electrons_per_atom": 9.1, "centre_eV": -3.85, "lower_mark_eV": -5.7, "upper_mark_eV": -1.7}, "Hg 5d": {"electrons_per_atom": 9.9, "centre_eV": -5.83, "lower_mark_eV": -7.4, "upper_mark_eV": -3.0}, "F 2p": {"electrons_per_atom": 5.8, "centre_eV": -3.53, "lower_mark_eV": -6.0, "upper_mark_eV": -2.1}}, "shares_within_0.3_eV_of_the_valence_band_top_percent": {"F 2p": 52, "Cu 3d": 47, "the rest": 1}, "shares_within_0.3_eV_of_the_conduction_band_bottom_percent": {"Cu 3d": 60, "F 2p": 11, "the rest": 28}, "shares_of_the_highest_filled_state_percent": {"F 2p": 53, "Cu 3d": 46, "the rest": 1}, "shares_of_the_lowest_empty_state_percent": {"Cu 3d": 59, "F 2p": 8, "Hg 5d": 1, "the rest": 33}, "other_spins_edge_below_the_valence_band_top_eV": 0.19, "other_spins_edge_above_the_conduction_band_bottom_eV": 0.32, "top_and_bottom_have_opposite_spins": false}, "structure": {"cell": {"a": 8.39}, "sites": [["Rb", "8c", 0.25, 0.25, 0.25], ["Cu", "6b", 0, 0.5, 0.5], ["Hg", "2a", 0, 0, 0], ["F", "12d", 0.25, 0, 0.5], ["F", "12e", 0.2712, 0, 0]], "relaxed_in": "r²SCAN+U (U = 3 eV on Cu)", "starting_structure": "a calculated one from the Alexandria database"}, "ground_state": {"method": "r²SCAN+U", "program": "our DFT code", "energy_above_hull_meV_per_atom": 28, "magnetic_order": "ferrimagnetic", "kind_of_order_is_decided_in_this_method": false}, "notes_on_the_results": {"notes": ["The highest energy at which Rb 4p holds most of the states is −8.68 eV, and the next band begins 0.70 eV above that.", "The remaining notes are on the crystal's structure and ground state.", "The magnetic order is undecided, since the lowest states are too close to rank with confidence.", "The electrons with a U may settle in several states, and this is the lowest that a search found in this cell."]}, "run_times": {"this_property": ["Our DFT code, r²SCAN+U single point with density of states (20 atoms, 5×5×5 k-mesh, 10×10×10 k-mesh for the density of states, spin-polarised): 83 s on 16 vCPUs (Intel Xeon)."]}}